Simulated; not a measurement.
{"formula": "Ba2NiSb2", "space_group": "Ibam", "property": "Mössbauer parameters", "of": {"nucleus": "121Sb"}, "method": {"name": "r²SCAN+rVV10", "program": "dft", "known_error": "In our tests its isomer shifts missed 16 measured ones by 0.5 mm/s on average, and its quadrupole couplings missed 83 measured ones of various elements, three of them Sb's, by 10% in the median."}, "notes": ["The parameters are for atoms at rest. Velocities are for the γ ray of 37.13 keV. The coupling is eQVzz, for the ground level's tabulated quadrupole moment Q of −543 mb (Stone, IAEA, INDC(NDS)-0833, 2021).", "The hyperfine field rests on the calculated magnetic order, leaves out its orbital and dipolar parts, and isn't given as a value. At Sb in Pd₂MnSb it was 15% too large (Phys. Rev. C 13, OSTI 7362589).", "The isomer shift is against InSb, from the density at the nucleus by a straight line that is fitted to the measured shifts of 16 sites. In our tests that line put InSb itself at +0.47 mm/s, and not at zero. How well it ranks similar crystals hasn't been tested.", "Spin–orbit coupling is left out, which can move the gradients at and beside Sb. In our tests it moved some heavy elements' by next to nothing, and Bi's in Bi₂Se₃ by over half.", "The gradients are those of the magnetic state, whose order, uneven filling of the orbitals or slight distortion can give a site a gradient or an asymmetry that the structure's symmetry forbids."], "caution": "The crystal's structure or ground state is in some doubt; see the notes after the results.", "structure": {"cell": {"a": 7.113, "b": 14.068, "c": 6.698}, "sites": [["Ba", "8j", 0.1921, 0.3606, 0], ["Ni", "4a", 0, 0, 0.25], ["Sb", "8j", 0.1851, 0.1014, 0]], "relaxed_in": "r²SCAN+rVV10", "starting_structure": "a calculated one from the Open Quantum Materials Database"}, "values": {"sites": {"Sb": {"isomer_shift_mm_per_s": 1.07, "quadrupole_coupling_mm_per_s": 3.3, "Vzz_1e21_V_per_m2": -7.53, "asymmetry": 0.09, "contact_hyperfine_field_T": null}}}, "ground_state": {"method": "r²SCAN+rVV10", "program": "dft", "energy_above_hull_meV_per_atom": 121, "magnetic_order": "antiferromagnetic", "kind_of_order_is_decided_in_this_method": false}, "notes_on_the_results": {"notes": ["At Sb the calculation gives a contact hyperfine field of size 0.3 to 1.5 T.", "By Löwdin's projections, Sb's valence shell holds 1.55 s and 3.84 p electrons, of which the p orbital along the axis of Vzz holds 1.35 electrons, and the two across it 1.24 each on average. These counts move charge from anions to cations, so they compare only between sites with like neighbours, and to about 0.03 electron. In our tests an imbalance of under 0.2 electron followed the gradient poorly. In a few test crystals an s electron was worth about −19 mm/s of shift, and a p electron +1.", "The remaining notes are on the crystal's structure and ground state.", "The magnetic order is undecided, since the lowest states are too close to rank with confidence. DFT often gives a metal weak moments that the real one lacks, so this one's may not be real."]}, "run_times": {"this_property": ["r²SCAN+rVV10 single point with electric field gradients, 2 runs (20 atoms, spin-polarised): 9.1 min (144 k-points) and 15 min (288 k-points) on 16 vCPUs (Intel Xeon).", "r²SCAN+rVV10 single point (20 atoms, 128 k-points, spin-polarised): 4.9 min on 16 vCPUs (Intel Xeon).", "Together these used 7.8 vCPU-hours."]}}